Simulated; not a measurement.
{"formula": "W3Ru", "space_group": "Pm-3n", "property": "Mössbauer parameters", "of": {"nucleus": "99Ru"}, "method": {"name": "r²SCAN", "program": "dft", "known_error": "In our tests its isomer shifts missed 11 measured ones by 0.06 mm/s on average, of a range of 1.9."}, "notes": ["The parameters are for atoms at rest. Velocities are for the γ ray of 89.4 keV.", "The isomer shift is against Ru metal, from the density at the nucleus by a straight line that is fitted to the measured shifts of 11 sites. Four of those are complex ions, which we calculated in salts of our own choice.", "The values leave out spin–orbit coupling."], "values": {"sites": {"Ru": {"isomer_shift_mm_per_s": 0.1, "quadrupole_coupling_mm_per_s": 0}}}, "structure": {"cell": {"a": 4.98}, "sites": [["W", "6c", 0.25, 0, 0.5], ["Ru", "2a", 0, 0, 0]], "relaxed_in": "r²SCAN", "starting_structure": "a calculated one from the Alexandria database"}, "ground_state": {"method": "r²SCAN", "program": "dft", "energy_above_hull_meV_per_atom": 123, "magnetic_order": "none"}, "notes_on_the_results": {"notes": ["By Löwdin's projections, Ru's d orbitals hold 7.21 electrons. These counts move charge from anions to cations, so they compare only between sites with like neighbours, and to about 0.03 electron."]}, "run_times": {"this_property": ["r²SCAN single point with electric field gradients, 2 runs (8 atoms): 14 s (1,458 k-points) and 25 s (3,456 k-points) on 4 vCPUs (Intel Xeon).", "r²SCAN single point (8 atoms, 686 k-points): 11 s on 4 vCPUs (Intel Xeon).", "Together these used 3.3 vCPU-minutes."]}}